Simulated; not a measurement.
{"step": "cyclo[C(CH3)(NCH3)N(CH3)Si]* → SiN(C(CH3)(NCH3))(CH3)*", "face": "Co(0001)", "about": "Part of a network of reactions for the thermal atomic layer deposition of Co on itself. The slab was cut from the crystal at rev-vdW-DF2's lattice (a = 2.478, c = 4.003 Å), and is 6.0 Å thick, with its lowest 50% of atoms held. It's a magnet in rev-vdW-DF2, with up to 1.7 μB on an atom, and the learned potentials that proposed its structures take no spin. In rev-vdW-DF2's tests of this slab with Cl, CO and an adatom, a finer k-mesh than the energies' moved an energy of adsorption by up to 0.02 eV (1.2%), a wider cell (where the site was the same) by 0.01 eV (0.7%), and more held layers by 0.02 eV (0.9%), where the percentages are of those energies' mean size. r²SCAN+rVV10 makes the clean slab a stronger magnet than rev-vdW-DF2 does (1.80 μB an atom against 1.67), and can stand apart on it: counted from CH₄ and H₂, it puts a C atom 0.67 eV higher, against at most 0.13 on the pure metals without spin.", "method": "Plane-wave PAW DFT in our DFT code. rev-vdW-DF2 made the structures and vibrations, from starts that learned potentials proposed, and r²SCAN+rVV10, optB88-vdW and RPBE are single points on those structures. optB88-vdW is close kin to rev-vdW-DF2, so their agreement shows little, and RPBE has no dispersion, so it binds large fragments too weakly. A star marks what is adsorbed. Each fragment is alone in its cell on a clean face, where a film that grows is crowded and rough. Energies are electronic, with no zero-point energy unless they say so. The slab is Co64, with its lowest 32 atoms held, in a cell of 0.85 nm² by 25 Å, with a dipole correction. Its k-mesh is 2×2 shifted for structures and 3×3 shifted for energies, which are extrapolated from a Gaussian smearing of 0.2 eV. Each energy had a search for lower electronic states. rev-vdW-DF2's also tested for a magnet, and the other methods have spin only where it found one. Wavenumbers are with the slab held still, so by the reduced mass the stretch of a bond to one of its atoms is too low, by up to about half where that atom is much the lighter. Reactants and products are each at their lowest found, and apart, from runs that aren't among those timed here. Atoms count as bonded within 1.22 times the sum of their covalent radii plus 0.1 Å, and hollows of different stacking aren't told apart.", "search": "The learned potential PET-MAD began 18 scans and 40 guesses with the bonds half made, and refined the lowest, which it also tried at 24 other places. DFT tried 2 of the lowest paths, and a lower one may exist. Moves between sites and conformers are taken to be faster than the step. One calculator jumped between all these structures, which is the likely cause of any warning on its trajectory's energy. Another learned potential's lower saddle isn't used, as it's only a move of the products.", "known_errors": ["Against 15 barriers of small molecules on Ru, Rh, Ir and NiAl, derived from measurements (three are those of functionals that match molecular beams, one of them RPBE), the mean absolute error was 0.41 eV (46% of the mean size) in rev-vdW-DF2, 0.50 (55%) in r²SCAN+rVV10, 0.35 (39%) in optB88-vdW and 0.16 (18%) in RPBE. On average rev-vdW-DF2 put the 7 from the gas 0.56 eV (77%) too low, the 5 splittings on the surface 0.29 eV (31%) too low and the 3 recombinations 0.28 eV (22%) too high. In rev-vdW-DF2, 29 differences between them of over 0.2 eV (0.87 on average) were 58% off, and 86% had the right sign. So rev-vdW-DF2 missed our pass mark (0.2 eV and 25%, with differences under 50% off and 85% right in sign). RPBE met it. Trends between faces are barely tested. No measured case had a halogen, a precursor or a large ligand, or was on Mo or a silicide.", "A random 162 steps were searched again on PET-MAD alone, about three times as hard and from another seed. In rev-vdW-DF2 its top was over 0.1 eV lower (about 14% of a typical barrier) in 24, and that much higher in 11. Only 10 of the lower ones were converged saddles that lead to the products, and those were at most 0.5 eV lower.", "As a test of the program alone, VASP made r²SCAN+rVV10 single points on the same structures for 1099 steps of smaller fragments without spin. Its barriers differed from our DFT code's by a mean 0.004 eV (0.6% of their mean size), and by at most 0.03."], "outcome": "The top is a saddle that was converged on DFT's forces, with a negative curvature along its mode. DFT relaxations from its two sides gave the structures before and after it. Those could stop at 0.05 eV/Å, so either may be a shelf and no true minimum.", "top_above_the_reactants_eV": {"rev-vdW-DF2": 0.09, "r²SCAN+rVV10": 0.07, "optB88-vdW": 0.06, "RPBE": 0.15, "range": "0.09 eV, of values near zero (0.03 eV without RPBE)"}, "reaction_energy_eV": {"rev-vdW-DF2": -0.43, "r²SCAN+rVV10": -0.8, "optB88-vdW": -0.53, "RPBE": -1.08, "range": "0.65 eV, 92% of their mean size (0.37 eV without RPBE)", "signs": "agree"}, "rates": {"about": "By transition-state theory, at kT/h over the highest in free energy of the top and the two sides, with no tunnelling, diffusion or count of equivalent paths. Where two fragments meet, a constant is per site, and is to be multiplied by both coverages. The adsorbate's atoms vibrate harmonically on a rigid slab, with imaginary modes and those under 50 cm⁻¹ raised to that, which understates the entropy of what is loosely bound.", "°C": [200, 300, 400], "forward": {"rev-vdW-DF2_zero_point_change_to_the_top_eV": 0.0, "rev-vdW-DF2_prefactor_over_the_top_at_300_°C_per_s": "3.4e+12", "log10_rate_constant_per_s": {"rev-vdW-DF2": [11.6, 11.7, 11.9], "r²SCAN+rVV10": [11.8, 12.0, 12.1], "optB88-vdW": [11.9, 12.0, 12.1], "RPBE": [11.0, 11.3, 11.5], "range": [0.9, 0.7, 0.6], "range_without_RPBE": [0.3, 0.3, 0.2]}}, "backward": {"rev-vdW-DF2_zero_point_change_to_the_top_eV": -0.08, "rev-vdW-DF2_prefactor_over_the_top_at_300_°C_per_s": "3.1e+11", "log10_rate_constant_per_s": {"rev-vdW-DF2": [6.7, 7.6, 8.2], "r²SCAN+rVV10": [3.1, 4.5, 5.6], "optB88-vdW": [6.0, 7.0, 7.7], "RPBE": [-0.8, 1.4, 2.9], "range": [7.5, 6.2, 5.3], "range_without_RPBE": [3.6, 3.1, 2.6]}}}, "in_rev-vdW-DF2": {"apart": {"cyclo[C(CH3)(NCH3)N(CH3)Si]*": "N to 2 Co; C to 1 Co; Si to 3 Co", "SiN(C(CH3)(NCH3))(CH3)*": "N to 1 Co; Si to 4 Co"}, "along_the_path": {"before": {"eV_against_the_top_on_the_structures_mesh": -0.06, "parting_C6–Si11_Å": 2.36, "bonded": "N to 2 Co; C to 1 Co; Si to 3 Co"}, "top": {"eV_against_the_top_on_the_structures_mesh": 0.0, "parting_C6–Si11_Å": 2.6, "bonded": "N to 2 Co; C to 1 Co; Si to 4 Co"}, "after": {"eV_against_the_top_on_the_structures_mesh": -0.37, "parting_C6–Si11_Å": 2.85, "bonded": "N to 2 Co; C to 1 Co; Si to 3 Co; N to 1 Co"}}, "at_the_top": {"bonds_to_the_slab_Å": {"N5–Co(s)": [1.97, 2.01], "C6–Co(s)": [2.03], "Si11–Co(s)": [2.16, 2.24, 2.5, 2.66]}, "own_bonds_Å": {"C1–N5": 1.48, "N5–C6": 1.45, "C6–C7": 1.53, "C6–N12": 1.48, "Si11–N12": 1.73, "N12–C13": 1.45}, "bader_charge_e": -0.2, "bader_charges_e": {"C1": 0.3, "N5": -1.01, "C6": 0.47, "C7": 0.02, "Si11": 1.02, "N12": -1.4, "C13": 0.34}, "work_function_eV": {"clean": 5.21, "with_it": 3.99}, "d_band_centre_of_the_bonded_atoms_when_clean_eV": -1.39, "moment_of_the_cell_μB": {"clean": 106.89, "with_it": 104.71}, "largest_move_of_a_slab_atom_Å": 0.17, "wavenumbers_cm-1": "39i 71 96 132 153 160 198 212 240 257 262 276 282 314 338 441 493 607 679 770 834 974 1003 1026 1055 1078 1081 1115 1135 1183 1335 1382 1389 1396 1412 1419 1424 1436 1455 2878 2886 2897 2944 2950 2954 2983 2996 3014", "structure_Å": "C1 0.00 0.00 2.71; H2 -0.63 0.73 3.24; H3 0.83 0.56 2.25; H4 0.44 -0.70 3.44; N5 -0.77 -0.71 1.66; C6 -1.98 -1.40 2.07; C7 -2.94 -0.58 2.93; H8 -2.57 -0.49 3.97; H9 -3.07 0.44 2.53; H10 -3.92 -1.07 2.97; Si11 -2.55 -3.90 1.65; N12 -1.79 -2.73 2.67; C13 -0.83 -2.97 3.74; H14 0.20 -2.86 3.38; H15 -0.99 -2.29 4.59; H16 -0.96 -4.00 4.10; Co(s) -1.27 0.45 0.10; Co(s) 0.01 -1.63 0.10; Co(s) -2.57 -1.70 0.15; Co(s) -2.49 -5.87 0.11; Co(s) -3.88 -3.80 -0.05; Co(s) -1.15 -3.81 -0.10"}}, "run_times": ["a search for a fragment's poses with the learned potential PET-MAD (80 atoms): 1,295 s on 16 vCPUs (Intel Xeon).", "a search for a step's saddles with the learned potential PET-MAD (80 atoms): 1,301 s on 16 vCPUs (Intel Xeon).", "rev-vdW-DF2 search for a saddle and its ends in our DFT code, with the learned potential PET-MAD choosing the steps (80 atoms): 825 s on 16 vCPUs (AMD EPYC).", "rev-vdW-DF2 relaxation of a slab in our DFT code (64 atoms): 82 s on 16 vCPUs (Intel Xeon).", "rev-vdW-DF2 single point on a slab in our DFT code, with a search for lower electronic states, 3 runs (64 to 80 atoms): 125 to 431 s each on 16 vCPUs (AMD EPYC, Intel Xeon, Intel Xeon 6975P-C).", "r²SCAN+rVV10 single point on a slab in our DFT code, with a search for lower electronic states, 2 runs (64 to 80 atoms): 301 to 699 s each on 16 vCPUs (AMD EPYC, Intel Xeon 6975P-C).", "optB88-vdW single point on a slab in our DFT code, with a search for lower electronic states, 2 runs (64 to 80 atoms): 136 to 297 s each on 16 vCPUs (AMD EPYC, Intel Xeon 6975P-C).", "RPBE single point on a slab in our DFT code, with a search for lower electronic states, 2 runs (64 to 80 atoms): 103 to 221 s each on 16 vCPUs (AMD EPYC, Intel Xeon 6975P-C).", "rev-vdW-DF2 force constants of an adsorbate by finite differences in our DFT code, 3 runs (80 atoms): 887 to 1,250 s each on 16 vCPUs (Intel Xeon 6975P-C)."]}